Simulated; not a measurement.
{"formula": "NbO(PO4)", "space_group": "P2_1/c", "property": "orbital make-up of the electronic states", "method": {"name": "r²SCAN, with Löwdin's projections of the states", "program": "our DFT code", "known_error": "In our tests on 61 crystals, our DFT code and VASP agreed within 0.05 eV on a centre and 1 point on a share nine times in ten, but another choice of orbitals often changes a share by 10 to 60% of itself, and typically moves a centre by 0.1 eV, or by 0.3 for an early metal's d and 0.7 for a metal's p."}, "notes": ["Our DFT code projects the states on free atoms' orbitals, made orthogonal by Löwdin's method, and our own script averages over energy, so counts and shares are approximate.", "A shell's centre is the mean energy of the middle 80% of its filled states, over all its element's atoms, and its marks are the means around their 10% and 90% points. Its count includes its share of the bonds, so a formally empty shell has one too.", "What a shell has below the lowest energy that is counted, as in the 2s bands of N, O and F, is left out, so its count can be short.", "Energies are from the valence-band top, and states are counted down to −12 eV. A shell may have gaps between its marks, so its centre is a mean and needn't be a level. Weight in a distant band can pull a mark far out, and the centre too.", "The shares of the highest filled and the lowest empty state are means over any states that are degenerate with them. Those within 0.3 eV can differ, since a flatter band nearby can outweigh that state.", "The rest of the states lies in shells that aren't named, such as most elements' outer s, or in no orbital, as between the atoms. Most metals' empty p shells aren't projected on, so their neighbours' counts and shares take in part of that weight.", "The remaining notes are on the crystal's structure and ground state.", "In a wide-gap oxide of Ti, V, Nb, Ta, Mo or W, the gap in r²SCAN is typically 0 to 15% below the measured edge of absorption, by our tests."], "values": {"filled_shells": {"Nb 4d": {"electrons_per_atom": 2.5, "centre_eV": -3.98, "lower_mark_eV": -7.2, "upper_mark_eV": -1.7}, "P 3p": {"electrons_per_atom": 1.0, "centre_eV": -5.16, "lower_mark_eV": -6.5, "upper_mark_eV": -2.1}, "O 2p": {"electrons_per_atom": 4.9, "centre_eV": -2.7, "lower_mark_eV": -6.3, "upper_mark_eV": -0.4}}, "shares_within_0.3_eV_of_the_valence_band_top_percent": {"O 2p": 98, "Nb 4d": 1, "the rest": 1}, "shares_within_0.3_eV_of_the_conduction_band_bottom_percent": {"Nb 4d": 83, "O 2p": 11, "P 3p": 2, "the rest": 4}, "shares_of_the_highest_filled_state_percent": {"O 2p": 99, "the rest": 1}, "shares_of_the_lowest_empty_state_percent": {"Nb 4d": 86, "O 2p": 8, "P 3p": 3, "the rest": 3}}, "structure": {"cell": {"a": 13.106, "b": 5.309, "c": 13.293, "beta": 120.21}, "sites": [["Nb", "4e", 0.0625, 0.2437, 0.1979], ["Nb", "4e", 0.4376, 0.7456, 0.1353], ["P", "4e", 0.1539, 0.7349, 0.091], ["P", "4e", 0.3461, 0.2381, 0.9378], ["O", "4e", 0.0085, 0.5367, 0.2394], ["O", "4e", 0.0819, 0.7363, 0.4583], ["O", "4e", 0.1193, 0.5594, 0.6482], ["O", "4e", 0.1354, 0.0261, 0.6263], ["O", "4e", 0.2148, 0.2484, 0.3442], ["O", "4e", 0.2848, 0.7311, 0.6291], ["O", "4e", 0.3722, 0.5224, 0.493], ["O", "4e", 0.3723, 0.0562, 0.5275], ["O", "4e", 0.4187, 0.2162, 0.378], ["O", "4e", 0.4975, 0.0329, 0.2328]], "relaxed_in": "r²SCAN", "starting_structure": "a measured one from the Crystallography Open Database"}, "ground_state": {"method": "r²SCAN", "program": "our DFT code", "energy_above_hull_meV_per_atom": 0, "magnetic_order": "none"}, "run_times": {"this_property": ["Our DFT code, r²SCAN single point with density of states (56 atoms, 45 k-points, 275-point k-mesh for the density of states): 2.5 min on 16 vCPUs (AMD EPYC)."]}}